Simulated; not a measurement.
{"formula": "Fe2NiRh9", "space_group": "P4/mmm", "property": "altermagnetism and spin splitting", "method": {"name": "r²SCAN", "program": "dft", "known_error": "Its classing of a given order agreed with a second analysis for all 137 antiferromagnets in our tests, so it is as sure as the calculated order and structure."}, "notes": ["These values belong to the calculated collinear order, which may well not be the real one, and another order would have others.", "The remaining notes are on the crystal's structure and ground state.", "r²SCAN puts the magnetic metals Cr, Fe and Co too low in energy beside many of their compounds, so one that has been made can seem unstable, most of all where that element is among its competing phases.", "r²SCAN can give a metal moments that are too large, or that the real one lacks, and can choose the wrong order."], "caution": "The crystal's structure or ground state is in some doubt; see the notes after the results.", "structure": {"cell": {"a": 3.767, "c": 11.298}, "sites": [["Fe", "2g", 0, 0, 0.3333], ["Ni", "1a", 0, 0, 0], ["Rh", "1c", 0.5, 0.5, 0], ["Rh", "2e", 0, 0.5, 0.5], ["Rh", "2h", 0.5, 0.5, 0.3329], ["Rh", "4i", 0, 0.5, 0.1646]], "relaxed_in": "r²SCAN", "starting_structure": "a calculated one from the Alexandria database"}, "values": {"is_altermagnet": false, "largest_spin_moment_within_a_sphere_μB": 3.36}, "ground_state": {"method": "r²SCAN", "program": "dft", "energy_above_hull_meV_per_atom": 30, "magnetic_order": "antiferromagnetic", "kind_of_order_is_decided_in_this_method": false}, "notes_on_the_results": {"notes": ["In the calculated order, spins are opposed in 1/5 of the Fe–Fe pairs at 3.77 Å and in none of the Ni–Ni pairs at 3.77 Å. The real crystal's pattern can be another.", "It isn't an altermagnet, since a translation takes one spin's atoms to the other's, which makes the two spins' bands the same at every k-point. None of the orders that were searched is one.", "The remaining notes are on the crystal's structure and ground state.", "The magnetic order is undecided, since the lowest states are too close to rank with confidence."]}}